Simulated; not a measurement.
{"film": "amorphous In–Ga–Zn oxide (In:Ga:Zn = 2:3:1)", "defect": "an oxygen vacancy", "series": "Oxygen vacancies in amorphous In–Ga–Zn oxide (In:Ga:Zn = 2:3:1), from site to site", "method": "Plane-wave PAW DFT in our DFT code, at the one k-point (¼, ¼, ¼) and at the film's own fixed lattice. r²SCAN found the structures, with the middle of a smooth cutoff at 330 eV in the searches and then at 540 eV. HSE06, DD-PBE0 and HISS are single points at those structures, at 510 eV. DD-PBE0 has 1/ε∞ = 0.282 of exact exchange, by the film's calculated ε∞, and HISS is a double range-separated hybrid. An even number of electrons was relaxed without spin, and then tested for a lower magnetic state in r²SCAN, but in the hybrids only at saddles with a narrow gap. \"HSE06, relaxed\" is no single point, but has each structure converged again in HSE06. At each charge DFT relaxed starting structures about the site, and for a full shell that stayed there a learned potential proposed more. The lowest form at the site was taken, which needn't be the lowest in the cell. Where hops were searched, it then settled, step by step, into any lower minimum that it reaches with its electrons kept, either over less than 0.2 eV or, if that minimum is no hop away, by a way no higher than its lowest hop. Values are for the settled form unless they say otherwise. A vacancy lies at that O site of the perfect film which is left over when all O are matched to those by the least movement, so it can move while trapped electrons stay on some of the same metals. An ionised one often settles at another site, and its main level then includes that move. Annealing, which wasn't done, would let an ionised one find lower sites and the glass close up further about it, and so raise its levels. A formation energy has the Fermi level at the conduction edge, counts O from ½O₂ and H from ½H₂ at rest, and has Kumagai and Oba's correction for a charge's images. A level (q/q′) is the Fermi level at which those charges tie. Levels are counted from the same method's conduction edge in the perfect cell, with its atoms at rest, so a negative one is in the gap and a positive one in the band. That edge is at Γ, from a 2×2×2 mesh. Electrons that spread over more than a quarter of the atoms are the band's, and give no value. Atoms' shares and charges, lengths and harmonic wavenumbers are r²SCAN's. A free energy adds the ideal gas and three modes for each atom that comes or goes, and no other change in the film's vibrations or edges. To see whether the glass itself had relaxed, each full shell's form was undone, with any missing O put back in the best of up to 25 holes. A form one hop away wasn't, and may include such a gain. It's the end of one of the lowest few hops, and others may end lower. In, Ga and Zn count as bonded to O within 2.65, 2.35 and 2.5 Å, and to H within 2.45, 2.2 and 2.25. A bond to O is broken or made if it passes that by 0.15 Å on both sides. Coordinates are in Å from the O, the vacant site, the H or the middle of two H.", "film's_making": "The film is modelled by 8 cubic, periodic and stoichiometric cells of 174 atoms, with no surface and no hydrogen of their own. A learned potential cooled each from a melt, at 10 K/ps from 1,900 to 700 K, at no pressure. r²SCAN relaxed the cells to zero pressure, though a cube keeps a shear stress of about 1 GPa, and aged them: it put a vacancy (neutral, and +2) or a proton at each O, or a hydride beside each metal atom, relaxed, undid that and relaxed again, and kept any form that was over 0.04 eV lower with no O–O or metal–metal bond. A wider search can still find lower ones. A sputtered or ALD film isn't made so, and its structure may differ.", "known_errors": "At 34 sites r²SCAN's search was repeated with twice the effort and another seed. Of their 60 forms, 49 kept their energy within 0.05 eV. Seven came out lower, by up to 0.4 eV (about 30% of r²SCAN's gap), and four higher, by up to 0.75. Forms in five compositions were relaxed again in cells eight times as large, in r²SCAN at the lower cutoff and with no new search. Some bare vacancies then gave their electrons to the band, and fell by 0.4 to 1.5 eV (30% of r²SCAN's gap or more), so the small cell can hold forms that a film wouldn't. They were all three neutral ones whose filled level lay within 0.3 eV of the conduction edge, three of 13 from there to 0.7, and seven of nine at +1 within 0.6, but none of 13 deeper forms. With electrons kept at the defect, 39 levels moved by 0.05 eV (root mean square; 4% of that gap), and 81 formation energies by 0.06, but 20 others, in which more than five atoms move over 0.5 Å, by 0.18 (15%). At the same structures, 16 r²SCAN levels differed in VASP by 0.04 eV, and 40 formation energies by 0.07 (root mean squares; 3 and 5% of the gap). From each method's conduction edge, 29 levels lay on average 0.57 eV higher in r²SCAN than in the RPA with G₀W₀'s edge, and 0.40 higher in HSE06 (19 and 14% of G₀W₀'s gap). DD-PBE0's and HISS's differed from the RPA's by 2 and 5% of it (root mean squares), though their gaps are 17% wider. Where the ionised vacancy barely stays at its site, how far it settles depends on the search. ", "lab_check": "We found no measured thermodynamic level or formation energy of this defect in an amorphous film, so those and their trends with composition are unchecked. In crystalline ZnO, each method makes the vacancy deep, with no stable +1 charge, as is observed. Its filled level's depth there was 32% (1.0 eV) less than its absorption peak's energy in HSE06, which misses our bar of 0.8 eV, and 9 to 11% less in DD-PBE0 and HISS. With no bar set, 53 neutral vacancies' filled levels in amorphous InGaZnO₄ were compared with the mean optical depths of states in two sorts of transistor, which were put down to vacancies only by comparison with DFT. On average HSE06's were 17 and 31% too shallow, DD-PBE0's 36 and 13% too deep, and HISS's within 15%. HSE06's gap of amorphous InGaZnO₄ is 21% under measured ones, and DD-PBE0's and HISS's are 8 to 9% over.", "cell": {"atoms": "In24 Ga36 Zn12 O102", "side_Å": 12.95, "film's_density_g/cm³": 5.81}, "site": "cell 5, site 98 (In3), an O that was chosen at random, apart from its cell's others", "that_O_in_the_perfect_film": {"its_metals_(and_how_many_O_each_has)": "In at 2.05 Å (5 O), In at 2.08 Å (6 O), In at 2.13 Å (6 O)", "Bader_charge_e": -1.27, "electron's_potential_energy_over_the_mean_at_O_eV": 0.63, "atoms_within_3.5_Å_xyz": "O 0.00 0.00 0.00; In 0.89 -0.07 1.85; In 1.09 -1.42 -1.06; In -1.93 0.59 -0.69; O 1.47 0.17 -2.42; O -1.90 -1.37 -1.70; O 2.51 -1.29 0.89; O -1.44 2.59 0.12; O -2.63 0.52 1.49; O 0.56 -3.07 0.14; O -1.27 1.08 -2.71; O -0.29 -1.52 2.78; O 0.14 1.67 2.76; Zn -1.59 2.15 2.07; Ga 0.40 1.60 -3.04"}, "cell's_gap_eV": {"r²SCAN": 1.56, "HSE06": 2.67, "DD-PBE0": 3.69, "HISS": 3.62, "HSE06, relaxed": 2.74}, "calculated_static_permittivity_in_the_correction": 12.9, "charges": [{"charge": "+2", "starting_structures": "27, of which 1 went to another place or bonding", "has_settled_at_another_O_site": {"its_metals_(and_how_many_O_each_has)": "In at 2.11 Å (6 O), In at 2.20 Å (6 O), In at 2.22 Å (5 O), In at 2.32 Å (6 O)", "Bader_charge_e": -1.3, "electron's_potential_energy_over_the_mean_at_O_eV": 0.45}, "from_the_chosen_site_Å": 3.12, "film's_change": {"furthest_move": "O by 2.83 Å", "move_over_0.5_Å": "3 O and 1 In", "bonds_broken": "5 In–O", "bonds_made": "3 In–O and 1 Zn–O"}, "atoms_within_3.5_Å_xyz": "In 0.77 1.61 -1.20; O -0.99 -1.93 -0.85; O 1.76 1.34 0.72; In -1.07 -0.62 2.07; O -0.17 0.00 -2.41; O 1.00 -1.33 1.94; In -2.20 -0.24 -1.36; O -2.57 0.00 0.73; Ga 0.42 -1.82 -2.00; O -0.57 2.75 -0.15; In 2.62 -0.88 0.65; O 2.05 -1.86 -1.17; O -0.91 1.43 2.65; In 0.28 2.85 1.72", "formation_energy_eV": {"r²SCAN": 2.96, "HSE06": 3.14, "DD-PBE0": 4.06, "HISS": 4.3, "HSE06, relaxed": 3.2}, "of_which_the_images'_correction_in_r²SCAN_eV": 0.41, "formation_energy_at_the_chosen_site,_before_it_settles_eV": {"r²SCAN": 3.66, "HSE06": 3.88, "DD-PBE0": 4.81, "HISS": 5.09, "HSE06, relaxed": 3.94}}, {"charge": "+1", "starting_structures": "5, of which 1 gave electrons to the conduction band", "trapped_electrons": {"of_the_highest_filled_level": "In with 4 O has 24% (and gains 0.40 e), In with 5 O has 12% (and gains 0.22 e)", "closest_of_those_metals": "In–In at 3.18 Å, against 3.21 in the perfect film"}, "film's_change": {"furthest_move": "In by 0.36 Å"}, "trapped_electrons'_Kohn–Sham_level_eV": {"r²SCAN": -0.72, "HSE06": -1.23, "DD-PBE0": -2.12, "HISS": -1.75, "HSE06, relaxed": -1.24}, "formation_energy_eV": {"r²SCAN": 3.79, "HSE06": 3.86, "DD-PBE0": 4.37, "HISS": 4.72, "HSE06, relaxed": 3.89}, "of_which_the_images'_correction_in_r²SCAN_eV": 0.13}, {"charge": "0", "starting_structures": "27", "trapped_electrons": {"of_the_highest_filled_level": "In with 3 O has 22% (and gains 0.69 e), In with 4 O has 16% (and gains 0.49 e)", "closest_of_those_metals": "In–In at 2.72 Å, against 3.21 in the perfect film"}, "film's_change": {"furthest_move": "In by 0.68 Å", "move_over_0.5_Å": "1 In", "bonds_broken": "2 In–O"}, "atoms_within_3.5_Å_xyz": "In 1.34 -1.01 -0.56; In 0.79 0.12 1.86; In -2.24 0.73 -0.85; O 1.44 0.23 -2.30; O -1.96 -1.27 -1.65; O -1.41 2.54 0.07; O 0.59 -2.88 0.11; O -2.64 0.52 1.41; O -0.31 -1.45 2.76; O -1.28 1.11 -2.74; O 2.91 -1.50 0.85; Zn -1.64 2.17 2.03; O 0.07 1.81 2.87; Ga 0.40 1.63 -3.03", "trapped_electrons'_Kohn–Sham_level_eV": {"r²SCAN": -1.02, "HSE06": -1.66, "DD-PBE0": -2.57, "HISS": -2.25, "HSE06, relaxed": -1.72}, "formation_energy_eV": {"r²SCAN": 3.31, "HSE06": 3.04, "DD-PBE0": 3.08, "HISS": 3.36, "HSE06, relaxed": 3.04}}], "level_(+2/0)_from_the_conduction_edge_eV": {"r²SCAN": 0.17, "HSE06": -0.05, "DD-PBE0": -0.49, "HISS": -0.47, "HSE06, relaxed": -0.08}, "stable_charge_at_the_conduction_edge,_before_any_hop": {"r²SCAN": "+2", "HSE06": "0", "DD-PBE0": "0", "HISS": "0", "HSE06, relaxed": "0"}, "those_methods_agree_on_it": false, "levels_with_every_charge_at_the_chosen_site_eV": {"(+2/0)": {"r²SCAN": -0.18, "HSE06": -0.42, "DD-PBE0": -0.86, "HISS": -0.87, "HSE06, relaxed": -0.45}, "(+2/+1)": {"r²SCAN": 0.13, "HSE06": -0.02, "DD-PBE0": -0.44, "HISS": -0.37, "HSE06, relaxed": -0.04}, "(+1/0)": {"r²SCAN": -0.48, "HSE06": -0.83, "DD-PBE0": -1.29, "HISS": -1.36, "HSE06, relaxed": -0.86}}, "correlation_energy_U_there,_the_second_electron's_level_less_the_first's_eV": {"r²SCAN": -0.61, "HSE06": -0.81, "DD-PBE0": -0.85, "HISS": -0.99, "HSE06, relaxed": -0.81}, "note_on_the_runs": "A run of rough relaxations has up to four, with the time of all and the steps of the longest.", "run_times": ["rough r²SCAN relaxations of a search, in our DFT code, 24 runs (173 to 174 atoms): 76 to 1,468 s each on 4 vCPUs (AMD EPYC, Intel Xeon).", "relaxations with a learned potential, and not DFT, 2 runs (173 atoms): 5 to 6 s each on one shared H100.", "r²SCAN relaxation and single point, in our DFT code, 5 runs (173 to 174 atoms): 171 to 610 s each on 8 vCPUs (AMD EPYC, Intel Xeon).", "single points in HSE06, DD-PBE0, HISS, with the search for lower states, in our DFT code, 4 runs (173 atoms): 45 to 220 s each on one H100.", "HSE06 relaxation and single point, in our DFT code, 4 runs (173 atoms): 23 to 82 s each on one H100.", "the molecule O₂ in each method, in our DFT code (2 atoms): 42 s on one H200.", "r²SCAN force constants by finite differences, in our DFT code (174 atoms): 207 s on 8 vCPUs (AMD EPYC).", "single points in HSE06, DD-PBE0, HISS, with the search for lower states, in our DFT code (174 atoms): 2,368 s on 16 vCPUs (Intel Xeon).", "HSE06 relaxation and single point, in our DFT code (174 atoms): 868 s on 16 vCPUs (Intel Xeon).", "single points in r²SCAN, HSE06, DD-PBE0, HISS, with the search for lower states, in our DFT code (174 atoms): 2,927 s on 32 vCPUs (AMD EPYC).", "single points in HSE06, with the search for lower states, in our DFT code (174 atoms): 46 s on one H100."]}